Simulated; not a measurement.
{"formula": "Ge4P3", "space_group": "R-3m", "property": "orbital make-up of the electronic states", "method": {"name": "r²SCAN+rVV10, with Löwdin's projections of the states", "program": "our DFT code", "known_error": "In our tests on 61 crystals, our DFT code and VASP agreed within 0.05 eV on a centre and 1 point on a share nine times in ten, but another choice of orbitals often changes a share by 10 to 60% of itself, and typically moves a centre by 0.1 eV, or by 0.3 for an early metal's d and 0.7 for a metal's p."}, "notes": ["Our DFT code projects the states on free atoms' orbitals, made orthogonal by Löwdin's method, and our own script averages over energy, so counts and shares are approximate.", "A shell's centre is the mean energy of the middle 80% of its filled states, over all its element's atoms, and its marks are the means around their 10% and 90% points. Its count includes its share of the bonds, so a formally empty shell has one too.", "Energies are from the Fermi level, and states are counted down to −17 eV. A shell may have gaps between its marks, so its centre is a mean and needn't be a level. Weight in a distant band can pull a mark far out, and the centre too.", "Densities of states are of both spins, and are converged to about 5%, except beside narrow peaks and in dips. Those at the Fermi level are averaged over about 0.1 eV, so beside a steep edge they take in its tail.", "The rest of the states lies in shells that aren't named, such as most elements' outer s, or in no orbital, as between the atoms."], "values": {"filled_shells": {"Ge 4s": {"electrons_per_atom": 1.6, "centre_eV": -7.87, "lower_mark_eV": -12.8, "upper_mark_eV": -1.7}, "Ge 4p": {"electrons_per_atom": 2.3, "centre_eV": -4.65, "lower_mark_eV": null, "upper_mark_eV": -1.1}, "P 3p": {"electrons_per_atom": 3.5, "centre_eV": -4.08, "lower_mark_eV": -9.1, "upper_mark_eV": -1.1}}, "states_at_the_fermi_level_per_eV_per_atom": 0.23, "mean_states_per_eV_per_atom_in_ranges_from_the_fermi_level": {"−1.5 to 0 eV": 0.35, "−0.3 to 0 eV": 0.26, "0 to 0.3 eV": 0.22, "0 to 1.5 eV": 0.29}, "shares_at_the_fermi_level_percent": {"Ge 4p": 40, "P 3p": 34, "Ge 4s": 19, "the rest": 7}, "states_at_the_fermi_level_per_eV_per_atom_of_its_element": {"Ge 4s": 0.074, "Ge 4p": 0.16, "P 3p": 0.18}}, "structure": {"cell": {"a": 3.664, "c": 32.432}, "sites": [["Ge", "6c", 0, 0, 0.135], ["Ge", "6c", 0, 0, 0.2897], ["P", "3a", 0, 0, 0], ["P", "6c", 0, 0, 0.4307]], "relaxed_in": "r²SCAN+rVV10", "starting_structure": "a calculated one from the Alexandria database"}, "ground_state": {"method": "r²SCAN+rVV10", "program": "our DFT code", "energy_above_hull_meV_per_atom": 120, "magnetic_order": "none"}, "notes_on_the_results": {"notes": ["Part of Ge 4p lies far down, among the s bands, which pull its lower mark down to −11.8 eV, so that isn't given as a value.", "Within 1.5 eV of the Fermi level the density of states, per eV and atom and averaged over about 0.1 eV, is highest (0.47) at the lower end of that range. Within 1.5 eV of the Fermi level it is lowest (0.21) at +0.40 eV."]}, "run_times": {"this_property": ["Our DFT code, r²SCAN+rVV10 single point with density of states (7 atoms, 11×11×11 k-mesh, 21×21×21 k-mesh for the density of states): 31 s on 16 vCPUs (AMD EPYC)."]}}